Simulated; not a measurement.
{"formula": "Y2CoGa3", "space_group": "Cm", "property": "orbital make-up of the electronic states", "method": {"name": "r²SCAN, with Löwdin's projections of the states", "program": "our DFT code", "known_error": "In our tests on 61 crystals, our DFT code and VASP agreed within 0.05 eV on a centre and 1 point on a share nine times in ten, but another choice of orbitals often changes a share by 10 to 60% of itself, and typically moves a centre by 0.1 eV, or by 0.3 for an early metal's d and 0.7 for a metal's p."}, "notes": ["Our DFT code projects the states on free atoms' orbitals, made orthogonal by Löwdin's method, and our own script averages over energy, so counts and shares are approximate.", "A shell's centre is the mean energy of the middle 80% of its filled states, over all its element's atoms, and its marks are the means around their 10% and 90% points. Its count includes its share of the bonds, so a formally empty shell has one too.", "Energies are from the Fermi level, and states are counted down to −12 eV, or −17 for Y 4d, Ga 4s and Ga 4p. A shell may have gaps between its marks, so its centre is a mean and needn't be a level. Weight in a distant band can pull a mark far out, and the centre too.", "Densities of states are of both spins, and are converged to about 5%, except beside narrow peaks and in dips. Those at the Fermi level are averaged over about 0.1 eV, so beside a steep edge they take in its tail.", "The rest of the states lies in shells that aren't named, such as most elements' outer s, or in no orbital, as between the atoms. Most metals' empty p shells aren't projected on, so their neighbours' counts and shares take in part of that weight.", "The d shell of Y is wide enough to take in part of the neighbours' states, so its weight in the filled states and at the Fermi level can be too high.", "The remaining notes are on the crystal's structure and ground state.", "r²SCAN puts the magnetic metals Cr, Fe and Co too low in energy beside many of their compounds, so one that has been made can seem unstable, most of all where that element is among its competing phases.", "A non-collinear magnetic order, of which none was calculated, may be lower.", "r²SCAN can give a metal moments that are too large, or that the real one lacks, and can choose the wrong order."], "caution": "The crystal's structure or ground state is in some doubt; see the notes after the results.", "values": {"filled_shells": {"Y 4d": {"electrons_per_atom": 2.1, "centre_eV": -2.25, "lower_mark_eV": -6.6, "upper_mark_eV": -0.3}, "Co 3d": {"electrons_per_atom": 7.7, "centre_eV": -2.16, "lower_mark_eV": -3.4, "upper_mark_eV": -0.7}, "Ga 4s": {"electrons_per_atom": 1.1, "centre_eV": -6.69, "lower_mark_eV": -8.9, "upper_mark_eV": -2.9}, "Ga 4p": {"electrons_per_atom": 2.3, "centre_eV": -2.63, "lower_mark_eV": -6.6, "upper_mark_eV": -0.7}}, "states_at_the_fermi_level_per_eV_per_atom": 0.44, "mean_states_per_eV_per_atom_in_ranges_from_the_fermi_level": {"−1.5 to 0 eV": 0.75, "−0.3 to 0 eV": 0.52, "0 to 0.3 eV": 0.46, "0 to 1.5 eV": 0.53}, "shares_at_the_fermi_level_percent": {"Y 4d": 43, "Co 3d": 25, "Ga 4p": 25, "Ga 4s": 2, "the rest": 5}, "states_at_the_fermi_level_per_eV_per_atom_of_its_element": {"Y 4d": 0.56, "Co 3d": 0.67, "Ga 4s": 0.02, "Ga 4p": 0.22}}, "structure": {"cell": {"a": 10.322, "b": 4.353, "c": 7.205, "beta": 133.75}, "sites": [["Y", "2a", 0, 0, 0], ["Y", "2a", 0.0644, 0, 0.5605], ["Co", "2a", 0.3573, 0, 0.5277], ["Ga", "2a", 0.3637, 0, 0.1677], ["Ga", "2a", 0.674, 0, 0.9421], ["Ga", "2a", 0.7052, 0, 0.4142]], "relaxed_in": "r²SCAN", "starting_structure": "a calculated one from the Alexandria database"}, "ground_state": {"method": "r²SCAN", "program": "our DFT code", "energy_above_hull_meV_per_atom": 58, "magnetic_order": "antiferromagnetic"}, "notes_on_the_results": {"notes": ["Within 1.5 eV of the Fermi level the density of states, per eV and atom and averaged over about 0.1 eV, is highest (0.95) at −1.45 eV. Within 1.5 eV of the Fermi level it is lowest (0.40) at +1.30 eV.", "The remaining notes are on the crystal's structure and ground state.", "Another structure of this formula, one built by analogy with a form of Er₂CoGa₃, in space group P6_3/mmc, lies 37 meV per atom below the crystal."]}, "run_times": {"this_property": ["Our DFT code, r²SCAN single point with density of states (12 atoms, 245 k-points, 1,521-point k-mesh for the density of states, spin-polarised): 6.5 min on 16 vCPUs (AMD EPYC)."]}}